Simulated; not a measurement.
{"formula": "Ca3Mg2Rh", "space_group": "C2/c", "property": "plasma frequency and Fermi velocity", "method": {"name": "r²SCAN", "program": "The DFT code and BoltzTraP2 26.3.1", "known_error": "In our tests on 28 metals, its plasma frequencies missed the measured ones by 13% in the median and were mostly too high, most of all in the magnets Fe and FeSn, at 1.7 and 2.6 times the measured."}, "notes": ["BoltzTraP2 interpolated the bands from 3865 irreducible k-points. The sums over the Fermi surface are at 300 K, without spin–orbit coupling. The plasma frequency is Drude's, unscreened. All electrons are taken to have one mean free path λ, which isn't calculated. Correlations that make electrons heavier are left out."], "caution": "The crystal's structure or ground state is in some doubt; see the notes after the results.", "values": {"plasma_frequency_eV": 3.44, "rms_fermi_velocity_1e5_m_per_s": 4.4, "resistivity_times_mean_free_path_1e-16_ohm_m2": 19.5, "lowest_plasma_frequency_eV": 3.1, "highest_plasma_frequency_eV": 3.77, "resistivity_times_mean_free_path_along_best_axis_1e-16_ohm_m2": 17.1, "resistivity_times_mean_free_path_along_worst_axis_1e-16_ohm_m2": 23.2}, "structure": {"cell": {"a": 8.33, "b": 10.243, "c": 7.952, "beta": 105.55}, "sites": [["Ca", "4e", 0, 0.0827, 0.25], ["Ca", "8f", 0.1584, 0.4189, 0.9669], ["Mg", "8f", 0.1623, 0.2115, 0.6296], ["Rh", "4e", 0, 0.3488, 0.25]], "relaxed_in": "r²SCAN", "starting_structure": "a calculated one from the Alexandria database"}, "ground_state": {"method": "r²SCAN", "program": "dft", "energy_above_hull_meV_per_atom": 86, "magnetic_order": "none"}, "notes_on_the_results": {"notes": ["The plasma frequency is 3.77 eV at 6° from [10−1], 3.43 at 3° from [101] and 3.10 along b, with a root mean square of 3.44. On their own k-mesh, these sums have 0.64 states per eV and atom at the Fermi level.", "The resistivity times λ is 17.1 × 10⁻¹⁶ Ω m² at 9° from [10−1], 19.3 at 6° from [101] and 23.2 along b, with a harmonic mean of 19.5.", "The remaining notes are on the crystal's structure and ground state.", "The crystal's relaxation moved far from the starting structure."]}, "run_times": {"this_property": ["r²SCAN single point with band energies, 11 runs (12 atoms, 144 k-points): from 12 s (bands at 72 k-points) to 58 s (bands at 1,371 k-points) on 16 vCPUs (AMD EPYC), summing to 6.1 min.", "BoltzTraP2, band interpolation and Boltzmann transport, 4 runs (12 atoms, 6 bands): from 3 s (72 irreducible k-points) to 8 s (1,371 irreducible k-points) on 4 vCPUs (AMD EPYC), summing to 18 s.", "BoltzTraP2, band interpolation and Boltzmann transport (12 atoms, 6 bands, 3,865 irreducible k-points): 52 s on 32 vCPUs (AMD EPYC).", "Together these used 2.1 vCPU-hours."]}}